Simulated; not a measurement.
{"formula": "YAuSi3", "space_group": "P2/m", "property": "relaxed structure and formation energy", "method": {"name": "r²SCAN", "program": "our DFT code", "known_error": "On alloys and other crystals with few anions or none in our tests, it missed measured formation enthalpies by 0.05 eV per atom and volumes by 1.5% on average. Its competing phases and elements may have used any of our builds. Put on one zero, their energies agreed within 0.13 meV per atom in nine of ten, but about one magnetic run in fifty ended in another state."}, "notes": ["A learned potential took the relaxation's first steps, and DFT finished it. No distortion of lower symmetry was looked for, except any that an order of spins or orbitals brings, so the crystal may be unstable against one.", "The values with spin–orbit coupling rest on a further run, with no atom moved. All the others leave it out. In our tests on six compounds, our DFT code and VASP differed by 0.01 eV per atom on average in the coupling's effect on the formation energy.", "The hull is built from a list of measured and predicted phases of these elements, in the same method. Most of those were relaxed by a learned potential and then loosely by DFT, which in a few left the potential's cell as it was.", "In our tests the cohesive energies of 22 transition metals missed by 0.4 eV per atom on average, and a compound carries its elements' errors in proportion.", "The states at the Fermi level are averaged over about 0.1 eV.", "A label such as Si1 counts that element's sites, in the structure's order.", "The formation energy is relative to hcp Y (ferromagnetic in r²SCAN, unlike the real metal; the moments lower that metal by about 40 meV per Y atom), fcc Au and diamond Si.", "Our list of phases has no other structure of this formula, so none was compared."], "structure": {"cell": {"a": 4.328, "b": 3.948, "c": 11.053, "beta": 98.7}, "sites": [["Y", "2m", 0.1964, 0, 0.347], ["Au", "2n", 0.3147, 0.5, 0.7708], ["Si", "2m", 0.432, 0, 0.0986], ["Si", "2n", 0.1019, 0.5, 0.1062], ["Si", "2n", 0.2716, 0.5, 0.5494]], "relaxed_in": "r²SCAN", "before_relaxation": {"source": "a calculated one from the Alexandria database", "space_group": "P2/m", "cell": {"a": 4.391, "b": 3.913, "c": 11.141, "beta": 98.15}, "sites": [["Y", "2m", 0.2029, 0, 0.3486], ["Au", "2n", 0.3123, 0.5, 0.7691], ["Si", "2m", 0.428, 0, 0.0978], ["Si", "2n", 0.1011, 0.5, 0.1059], ["Si", "2n", 0.2689, 0.5, 0.5472]]}}, "values": {"formation_energy_eV_per_atom": -0.457, "energy_above_hull_meV_per_atom": 97, "cohesive_energy_eV_per_atom": 4.77, "band_gap_eV": 0.0, "states_at_fermi_level_per_eV_per_atom": 0.25, "unenhanced_sommerfeld_coefficient_mJ_per_K2_per_mol_of_atoms": 0.6, "density_g_per_cm3": 6.58, "volume_Å3_per_atom": 18.67, "magnetic_order": "none", "formation_energy_with_spin_orbit_eV_per_atom": -0.476, "band_gap_with_spin_orbit_eV": 0.0, "states_at_fermi_level_with_spin_orbit_per_eV_per_atom": 0.25, "dimensions_of_bonding": 3, "is_polar": false, "nearest_neighbours_Å": {"Si–Si": 2.34, "Au–Si": 2.42, "Y–Si": 2.96}, "neighbours": {"Y": "9 Si at 2.96 to 3.29 Å and 4 Au (2 at 3.10 and 2 at 3.30 Å)", "Au": "5 Si at 2.42 to 2.68 Å and 4 Y (2 at 3.10 and 2 at 3.30 Å)", "Si1": "3 Si (1 at 2.34 and 2 at 2.45 Å), 2 Au at 2.59 Å and 1 Y at 3.07 Å", "Si2": "3 Si (1 at 2.38 and 2 at 2.45 Å), 2 Au at 2.42 and 2.68 Å and 2 Y at 3.29 Å", "Si3": "2 Si at 2.40 and 2.44 Å, 1 Au at 2.43 Å and 6 Y (2 at 2.96, 2 at 3.12 and 2 at 3.16 Å)"}, "shortest_distances_of_other_pairs_Å": {"Y–Y": 3.95, "Au–Au": 3.95}, "lowest_mixture_of_other_formulas": [{"formula": "Y3Au4Si4", "space_group": "Immm", "share_of_atoms": 0.367, "formation_energy_eV_per_atom": -0.793, "structure_is_from": "OQMD"}, {"formula": "Si", "share_of_atoms": 0.333}, {"formula": "Y3Au2Si4", "space_group": "C2/m", "share_of_atoms": 0.3, "formation_energy_eV_per_atom": -0.88, "structure_is_from": "OQMD"}], "energy_above_that_mixture_meV_per_atom": 97}, "notes_on_the_results": {"notes": ["No lower state came from starting with parallel spins.", "Its electrons could fill whole bands, but these overlap the next by at least 0.85 eV."]}, "run_times": {"relaxation_and_ground_state": ["The learned potential PET-MAD, first guess at the structure, which DFT may not use (10 atoms): 13 s on 4 vCPUs (AMD EPYC).", "Our DFT code, r²SCAN single point, 2 runs (10 atoms): 11 s (168 k-points, light settings) and 12 s (50 k-points, spin-polarised) on 4 vCPUs (AMD EPYC).", "Our DFT code, r²SCAN single point, 3 runs (10 atoms): from 7 s (168 k-points, spin-polarised, light settings) to 8 s (480 k-points) on 16 vCPUs, summing to 23 s.", "Our DFT code, r²SCAN relaxation, 2 runs (10 atoms): 13 s (210 k-points, 6 steps) and 17 s (480 k-points, 5 steps) on 16 vCPUs (AMD EPYC).", "Our DFT code, r²SCAN single point with band energies (10 atoms, 240 k-points, bands at 349 k-points): 12 s on 16 vCPUs (AMD EPYC).", "Our DFT code, r²SCAN single point with density of states (10 atoms, 112 k-points, 896-point k-mesh for the density of states): 9 s on 16 vCPUs (AMD EPYC).", "Our DFT code, r²SCAN+SOC single point with density of states (10 atoms, 112 k-points, 896-point k-mesh for the density of states): 24 s on 16 vCPUs (AMD EPYC).", "Together these used 29 vCPU-minutes."]}}